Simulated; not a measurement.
{"formula": "K4SnAs2F14", "space_group": "P-1", "property": "relaxed structure and formation energy", "method": {"name": "r²SCAN", "program": "dft", "known_error": "On oxides and halides in our tests, it missed measured formation enthalpies by 0.07 eV per atom and volumes by 1% on average. Its competing phases and elements may have used any of our builds. Put on one zero, their energies agreed within 0.13 meV per atom in nine of ten, but about one magnetic run in fifty ended in another state."}, "notes": ["A learned potential took the relaxation's first steps, and DFT finished it. No distortion of lower symmetry was looked for, except any that an order of spins or orbitals brings, so the crystal may be unstable against one.", "The values with spin–orbit coupling rest on a further run, with no atom moved. All the others leave it out.", "The hull is built from a list of measured and predicted phases of these elements, in the same method. Most of those were relaxed by a learned potential and then loosely by DFT, which in a few left the potential's cell as it was.", "A label such as K1 counts that element's sites, in the structure's order.", "Our list of phases has no other structure of this formula, so none was compared.", "The gap of a halide in r²SCAN is typically 25 to 35% too narrow, by our tests."], "values": {"formation_energy_eV_per_atom": -2.755, "energy_above_hull_meV_per_atom": 0, "cohesive_energy_eV_per_atom": 3.93, "band_gap_eV": 5.39, "gap_is_direct": true, "least_direct_gap_eV": 5.39, "density_g_per_cm3": 3.42, "volume_Å3_per_atom": 15.98, "magnetic_order": "none", "formation_energy_with_spin_orbit_eV_per_atom": -2.753, "band_gap_with_spin_orbit_eV": 5.38, "least_direct_gap_with_spin_orbit_eV": 5.38, "dimensions_of_bonding": 3, "is_polar": false, "nearest_neighbours_Å": {"As–F": 1.78, "Sn–F": 1.97, "K–F": 2.63}, "neighbours": {"K1": "11 F at 2.63 to 3.07 Å", "K2": "8 F at 2.66 to 2.98 Å [1 more F at 3.51 Å]", "Sn": "6 F (2 at 1.97 and 4 at 1.98 Å) [SnF₆ octahedron]", "As": "4 F (2 at 1.78, 1 at 1.90 and 1 at 1.95 Å)", "F1 and F3": "1 Sn at 1.97 to 1.98 Å and 3 K at 2.67 to 3.07 Å", "F2, F6 and F7": "1 As at 1.78 to 1.95 Å and 3 K at 2.66 to 2.98 Å", "F4": "1 As at 1.90 Å and 2 K at 2.63 and 2.82 Å", "F5": "1 Sn at 1.98 Å and 2 K at 2.76 and 2.78 Å"}, "shortest_distances_of_other_pairs_Å": {"K–K": 3.51, "K–Sn": 3.62}, "lowest_mixture_of_other_formulas": [{"formula": "KAsF4", "space_group": "P2_1/c", "share_of_atoms": 0.571, "formation_energy_eV_per_atom": -2.57, "structure_is_by_analogy": true}, {"formula": "K2SnF6", "space_group": "P-3m1", "share_of_atoms": 0.429, "formation_energy_eV_per_atom": -2.989, "structure_is_from": "the Materials Project"}], "energy_above_that_mixture_meV_per_atom": -5}, "structure": {"cell": {"a": 6.732, "b": 7.258, "c": 7.588, "alpha": 92.51, "beta": 90.56, "gamma": 115}, "sites": [["K", "2i", 0.1542, 0.249, 0.5874], ["K", "2i", 0.2911, 0.5578, 0.1334], ["Sn", "1a", 0, 0, 0], ["As", "2i", 0.3623, 0.7867, 0.6716], ["F", "2i", 0.052, 0.7585, 0.0531], ["F", "2i", 0.0818, 0.6096, 0.6695], ["F", "2i", 0.1257, 0.127, 0.2345], ["F", "2i", 0.2644, 0.9219, 0.5061], ["F", "2i", 0.2888, 0.1335, 0.8913], ["F", "2i", 0.4023, 0.5752, 0.7972], ["F", "2i", 0.415, 0.6611, 0.483]], "relaxed_in": "r²SCAN", "before_relaxation": {"source": "a guess, made by putting other elements into another crystal's structure, and relaxing or resizing it with learned potentials", "space_group": "P-1", "cell": {"a": 6.722, "b": 7.34, "c": 7.635, "alpha": 92.14, "beta": 91.15, "gamma": 114.79}, "sites": [["K", "2i", 0.1569, 0.2478, 0.5866], ["K", "2i", 0.2866, 0.5506, 0.1288], ["Sn", "1a", 0, 0, 0], ["As", "2i", 0.3618, 0.7834, 0.6713], ["F", "2i", 0.0586, 0.7634, 0.0529], ["F", "2i", 0.0804, 0.6087, 0.6696], ["F", "2i", 0.1157, 0.1218, 0.2368], ["F", "2i", 0.2632, 0.9211, 0.5103], ["F", "2i", 0.292, 0.1417, 0.9004], ["F", "2i", 0.4024, 0.5721, 0.7943], ["F", "2i", 0.4123, 0.6611, 0.4813]]}}, "notes_on_the_results": {"notes": ["The formation energy is relative to bcc K, grey Sn, black As (not its usual form) and F₂ molecules.", "The relaxed crystal is itself among the listed phases, one built by analogy with a form of K₄SnSb₂F₁₄.", "No moments survive from a start with parallel spins.", "The band gap is direct, at the zone-boundary point k = (0.5, −0.5, 0). The valence bands are as high at the zone-boundary point k = (0.5, −0.5, 0.5), to within 0.01 eV. Here k is in the reciprocal axes of the conventional cell."]}, "run_times": {"relaxation_and_ground_state": ["The learned potential PET-MAD, first guess at the structure, which DFT may not use (21 atoms): 10 s on 4 vCPUs (Intel Xeon).", "r²SCAN single point, 2 runs (21 atoms): 8 s (36 k-points, spin-polarised) and 13 s (120 k-points) on 16 vCPUs (AMD EPYC).", "r²SCAN single point (21 atoms, 3×3×3 k-mesh): 11 s on 4 vCPUs (AMD EPYC).", "r²SCAN relaxation (21 atoms, 36 k-points, 6 steps): 13 s on 16 vCPUs (AMD EPYC).", "r²SCAN single point with band energies, 3 runs (21 atoms, 36 k-points): from 10 s (bands at 45 k-points) to 29 s (bands at 15 k-points) on 16 vCPUs, summing to 51 s.", "r²SCAN+SOC single point with band energies (21 atoms, 3×3×3 k-mesh, bands at 14 k-points): 18 s on 16 vCPUs (AMD EPYC).", "Together these used 29 vCPU-minutes."]}}